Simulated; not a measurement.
{"formula": "WMoTeSe2S", "space_group": "P3m1", "property": "band gap", "method": {"name": "HSE06, without phonons or spin–orbit coupling, but for the values that name the coupling", "program": "dft", "known_error": "In our tests HSE06 closed several narrow gaps, of up to 0.3 eV, and an optical one of 0.75 eV. A zero can also be false where the real crystal has a lower symmetry."}, "notes": ["The calculation keeps the crystal's symmetry, so it could miss a gap that needs orbitals or charges to order, or atoms to pair."], "caution": "The crystal's structure or ground state is in some doubt; see the notes after the results.", "structure": {"cell": {"a": 3.324, "c": 26.485}, "sites": [["W", "1a", 0, 0, 0], ["W", "1b", "1/3", "2/3", 0.2621], ["Mo", "1a", 0, 0, 0.5233], ["Mo", "1b", "1/3", "2/3", 0.7615], ["Te", "1a", 0, 0, 0.1907], ["Te", "1a", 0, 0, 0.3334], ["Se", "1b", "1/3", "2/3", 0.0626], ["Se", "1b", "1/3", "2/3", 0.4609], ["Se", "1b", "1/3", "2/3", 0.5856], ["Se", "1b", "1/3", "2/3", 0.9374], ["S", "1a", 0, 0, 0.7045], ["S", "1a", 0, 0, 0.8185]], "relaxed_in": "r²SCAN+rVV10", "starting_structure": "a calculated one from the Alexandria database"}, "values": {"band_gap_eV": 0.0, "band_gap_with_spin_orbit_eV": 0.0}, "ground_state": {"method": "r²SCAN+rVV10", "program": "dft", "energy_above_hull_meV_per_atom": 80, "band_gap_eV": 0.0, "band_gap_with_spin_orbit_eV": 0.0, "magnetic_order": "none"}, "notes_on_the_results": {"notes": ["The valence and conduction bands overlap, by at least 0.08 eV.", "When HSE06 is made self-consistent with spin–orbit coupling, any gap is still under 0.05 eV.", "The remaining notes are on the crystal's structure and ground state.", "The crystal's relaxation moved far from the starting structure.", "Another structure of this formula, one from the Materials Project in space group P3m1 too but with its atoms arranged differently, lies 35 meV per atom below the crystal.", "The ground state's bands, in r²SCAN+rVV10, touch or overlap only slightly, and that functional can close a real gap.", "Spin–orbit coupling takes the ground state's density of states at the Fermi level from 0.05 to 0.08 per eV per atom."]}, "run_times": {"this_property": ["HSE06 single point with band energies (12 atoms, 64 k-points, bands at 4 k-points): 92 s on 16 vCPUs (AMD EPYC).", "HSE06 single point (12 atoms, 64 k-points): 32 s on 16 vCPUs (AMD EPYC).", "HSE06+SOC single point with band energies (12 atoms, 64 k-points, bands at 1 k-point): 3.7 min on 32 vCPUs (AMD EPYC).", "Together these used 2.5 vCPU-hours."]}}